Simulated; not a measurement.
{"formula": "Ir5Sn6Bi", "space_group": "I4mm", "property": "Mössbauer parameters", "of": {"nucleus": "193Ir"}, "method": {"name": "r²SCAN", "program": "dft", "known_error": "These runs use's own PAW data, which differ from the ground state's."}, "notes": ["Spin–orbit coupling is left out, which can move the gradients at and beside Ir, Sn and Bi. In our tests it moved some heavy elements' by next to nothing, and Bi's in Bi₂Se₃ by over half."], "structure": {"cell": {"a": 8.615, "c": 6.569}, "sites": [["Ir", "2a", 0, 0, 0], ["Ir", "8d", 0.248, 0, 0.3143], ["Sn", "4b", 0, 0.5, 0.0739], ["Sn", "8c", 0.2154, 0.2154, 0.9893], ["Bi", "2a", 0, 0, 0.5916]], "relaxed_in": "r²SCAN", "starting_structure": "a calculated one, made by putting other elements into a structure from the Materials Project or the Crystallography Open Database and relaxing it with the learned potential PET-OMat"}, "values": {"sites": {"Ir1": {"isomer_shift_mm_per_s": -0.81, "quadrupole_splitting_mm_per_s": 0.85, "Vzz_1e21_V_per_m2": 5.52, "asymmetry": 0, "Vzz_axis": "along c (towards a neighbouring Bi)"}, "Ir2": {"isomer_shift_mm_per_s": -0.81, "quadrupole_splitting_mm_per_s": -1.6, "Vzz_1e21_V_per_m2": -9.66, "asymmetry": 0.68, "Vzz_axis": "at 43° to its shortest bond (to Sn)"}}, "mean_isomer_shift_mm_per_s": -0.81}, "ground_state": {"method": "r²SCAN", "program": "dft", "energy_above_hull_meV_per_atom": 32, "magnetic_order": "none"}, "notes_on_the_results": {"notes": ["The parameters are for atoms at rest. Velocities are for the γ ray of 73 keV. The splitting has the sign of eQVzz, for the ground level's tabulated quadrupole moment Q of +751 mb (Stone, IAEA, INDC(NDS)-0833, 2021). A site's number counts its element's sites in the structure's order.", "By Löwdin's projections in the DFT code, Ir1's d orbitals hold 8.19 electrons, and dxy + dx²−y² − (dxz + dyz)/2 − dz² is −0.01, with z along the axis of Vzz; Ir2's d orbitals hold 8.22 electrons, and dxy + dx²−y² − (dxz + dyz)/2 − dz² is −0.03, with z along the axis of Vzz. These counts move charge from anions to cations, so they compare only between sites with like neighbours, and to about 0.03 electron. A positive imbalance makes Vzz more positive, but uneven p orbitals, which aren't counted, often outweigh it.", "The isomer shift is against Ir metal, from the density at the nucleus by a straight line that is fitted to the measured shifts of 7 sites. So few sites make the known error itself unsure, and five of them are complex ions, which we calculated in salts of our own choice."]}, "run_times": {"this_property": ["r²SCAN single point with electric field gradients (12 atoms, 768 k-points): 3.1 min on 4 vCPUs (Intel Xeon).", "r²SCAN single point with electric field gradients on a coarser k-mesh as a check (12 atoms, 360 k-points): 26 s on 4 vCPUs (Intel Xeon).", "r²SCAN single point (12 atoms, 360 k-points): 47 s on 4 vCPUs (AMD EPYC).", "Together these used 17 vCPU-minutes."]}}